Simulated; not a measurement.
{"formula": "Ba(PF6)2", "space_group": "P-4m2", "property": "electric field gradients and quadrupole couplings", "method": {"name": "r²SCAN+rVV10", "program": "dft", "known_error": "In our tests on 74 crystals, 83 quadrupole couplings of various elements lay typically 10% from the measured ones, and within 25% four times in five, though small ones can be far off."}, "notes": ["The gradients are for atoms at rest. Vzz is the tensor's principal value of largest size. A coupling is the size of eQVzz/h, for the isotope's tabulated quadrupole moment Q (Stone, IAEA, INDC(NDS)-0833, 2021). A site's number counts its element's sites in the structure's order.", "The remaining notes are on the crystal's structure and ground state.", "The gap of a halide in r²SCAN+rVV10 is typically 25 to 35% too narrow, by our tests."], "caution": "The crystal's structure or ground state is in some doubt; see the notes after the results.", "values": {"sites": {"Ba": {"Vzz_1e21_V_per_m2": 0.112, "asymmetry": 0.0, "Vzz_axis": "along c", "isotope": "137Ba", "quadrupole_coupling_size_MHz": 0.641, "highest_NQR_line_MHz": 0.321}, "P": {"Vzz_1e21_V_per_m2": -0.54, "asymmetry": 0.71}, "F1": {"Vzz_1e21_V_per_m2": 17.4, "asymmetry": 0.28}, "F2": {"Vzz_1e21_V_per_m2": 19.7, "asymmetry": 0.02}, "F3": {"Vzz_1e21_V_per_m2": 18.5, "asymmetry": 0.13}}}, "structure": {"cell": {"a": 5.858, "c": 6.434}, "sites": [["Ba", "1a", 0, 0, 0], ["P", "2g", 0, 0.5, 0.2886], ["F", "2g", 0, 0.5, 0.0287], ["F", "2g", 0, 0.5, 0.5317], ["F", "8l", 0.1943, 0.3035, 0.278]], "relaxed_in": "r²SCAN+rVV10", "starting_structure": "a calculated one, made by putting other elements into a structure from the Materials Project or the Crystallography Open Database and relaxing it with the learned potential PET-OMat"}, "ground_state": {"method": "r²SCAN+rVV10", "program": "dft", "energy_above_hull_meV_per_atom": 17, "magnetic_order": "none"}, "notes_on_the_results": {"notes": ["The remaining notes are on the crystal's structure and ground state.", "The crystal's relaxation moved far from the starting structure.", "The crystal lies 17 meV per atom above another structure of this formula, one built by analogy with a form of BaSb₂F₁₂, in space group P1."]}, "run_times": {"this_property": ["r²SCAN+rVV10 single point with electric field gradients (15 atoms, 192 k-points): 21 s on 4 vCPUs (AMD EPYC)."]}}